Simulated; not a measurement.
{"formula": "Sc6PdPt5", "space_group": "Cmmm", "property": "plasma frequency and Fermi velocity", "method": {"name": "r²SCAN", "program": "The DFT code and BoltzTraP2 26.3.1", "known_error": "In our tests on 28 metals, its plasma frequencies missed the measured ones by 13% in the median and were mostly too high, most of all in the magnets Fe and FeSn, at 1.7 and 2.6 times the measured."}, "notes": ["BoltzTraP2 interpolated the bands from 2940 irreducible k-points. The sums over the Fermi surface are at 300 K, without spin–orbit coupling. The plasma frequency is Drude's, unscreened. All electrons are taken to have one mean free path λ, which isn't calculated. Correlations that make electrons heavier are left out."], "structure": {"cell": {"a": 4.643, "b": 13.952, "c": 6.57}, "sites": [["Sc", "4k", 0, 0, 0.2522], ["Sc", "8n", 0, 0.3327, 0.2499], ["Pd", "2b", 0.5, 0, 0], ["Pt", "2c", 0.5, 0, 0.5], ["Pt", "4i", 0, 0.1621, 0], ["Pt", "4j", 0, 0.1696, 0.5]], "relaxed_in": "r²SCAN", "starting_structure": "a calculated one from the Alexandria database"}, "values": {"plasma_frequency_eV": 6.21, "rms_fermi_velocity_1e5_m_per_s": 6.91, "resistivity_times_mean_free_path_1e-16_ohm_m2": 9.04, "lowest_plasma_frequency_eV": 6.09, "highest_plasma_frequency_eV": 6.36, "resistivity_times_mean_free_path_along_best_axis_1e-16_ohm_m2": 8.73, "resistivity_times_mean_free_path_along_worst_axis_1e-16_ohm_m2": 9.24}, "ground_state": {"method": "r²SCAN", "program": "dft", "energy_above_hull_meV_per_atom": 8, "magnetic_order": "none"}, "notes_on_the_results": {"notes": ["The plasma frequency is 6.36 eV along a, 6.18 along b and 6.09 along c, with a root mean square of 6.21. On their own k-mesh, these sums have 0.55 states per eV and atom at the Fermi level.", "The resistivity times λ is 8.73 × 10⁻¹⁶ Ω m² along a, 9.19 along c and 9.24 along b, with a harmonic mean of 9.04."]}, "run_times": {"this_property": ["r²SCAN single point with band energies, 12 runs (12 atoms, 192 k-points): from 11 s (bands at 72 k-points) to 37 s (bands at 980 k-points) on 16 vCPUs (AMD EPYC), summing to 4.8 min.", "BoltzTraP2, band interpolation and Boltzmann transport, 5 runs (12 atoms, 9 bands): from 10 s (72 irreducible k-points) to 83 s (2,940 irreducible k-points) on 4 vCPUs (AMD EPYC), summing to 2.3 min.", "Together these used 86 vCPU-minutes."]}}